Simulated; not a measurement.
{"formula": "Pb(N3)Cl", "space_group": "P2_1/m", "property": "band gap under pressure", "method": {"name": "r²SCAN, from cells of slightly less and more volume with the shape and atoms relaxed, at 0 K", "program": "dft", "known_error": "In our tests of r²SCAN on nine mostly stiff crystals without moments, the gap's dE/d ln V was on average 1.0 eV from the measured one and its dE/dP 7 meV per GPa, though a soft crystal's error per GPa can be many times that."}, "notes": ["The slopes leave out spin–orbit coupling, which can change them.", "The remaining notes are on the crystal's structure and ground state.", "r²SCAN makes azides too stable beside N₂. So an azide can seem stable though the real one would release energy by giving off N₂.", "Without spin–orbit coupling, the gap in r²SCAN of a halide of Tl or Pb is typically about 10% too narrow.", "With spin–orbit coupling a gap in r²SCAN is usually too narrow, so it needn't be nearer the real one than the gap without."], "caution": "Some of these results are doubtful; see the notes after them.", "values": {"gap_slope_with_pressure_meV_per_GPa": null, "gap_slope_with_log_volume_eV": null, "least_direct_gap_slope_with_log_volume_eV": 0.33, "hydrostatic_bulk_modulus_GPa": 44.7}, "structure": {"cell": {"a": 5.416, "b": 4.248, "c": 7.599, "beta": 100.84}, "sites": [["Pb", "2e", 0.1668, 0.25, 0.2641], ["N", "2e", 0.1288, 0.25, 0.8777], ["N", "2e", 0.3435, 0.25, 0.8645], ["N", "2e", 0.5552, 0.25, 0.8555], ["Cl", "2e", 0.7384, 0.25, 0.4512]], "relaxed_in": "r²SCAN", "starting_structure": "a calculated one from the Open Quantum Materials Database"}, "ground_state": {"method": "r²SCAN", "program": "dft", "energy_above_hull_meV_per_atom": 293, "band_gap_eV": 3.24, "band_gap_with_spin_orbit_eV": 2.6, "magnetic_order": "none"}, "notes_on_the_results": {"notes": ["With 2% less and more volume (steps of 0.02 in ln V), and the shape and atoms relaxed, the pressure changes by +0.96 and −0.83 GPa, which is a bulk modulus of 44.7 GPa. Each 1% of volume changes a by 0.27%, b by 0.23% and c by 0.45%, and the angles too.", "The r²SCAN gap changes by −19 meV when squeezed and by +9 meV when stretched. Those make no single slope. The squeezed side alone gives a dE/d ln V of 0.96 eV and the stretched side 0.46, and neither counts as a result.", "The least direct gap changes by −7 meV when squeezed and by +6 meV when stretched, so its dE/d ln V is 0.33 eV and its dE/dP is −7.4 meV per GPa.", "A slope of under 1 eV in the volume is within the method's error, so even its sign is unsure."]}, "run_times": {"this_property": ["r²SCAN relaxation in a fixed cell, 9 runs (10 atoms, 240 k-points): from 8 s (1 step) to 21 s (8 steps) on 16 vCPUs (AMD EPYC), summing to 2.2 min.", "r²SCAN single point with band energies, 3 runs (10 atoms, 60 k-points, bands at 77 k-points): 8 to 11 s each on 4 vCPUs (AMD EPYC), summing to 29 s.", "Together these used 37 vCPU-minutes."]}}